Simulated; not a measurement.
{"formula": "Rb3VO3Se", "space_group": "P2_1/m", "property": "refractive index and optical absorption", "method": {"name": "r²SCAN by independent particles, moved to HSE06's gap, without excitons, local fields, phonons or spin–orbit coupling", "program": "dft", "known_error": "In our tests on 54 crystals with direct gaps over 1.2 eV, it missed the refractive index measured below the gap by 3% on average, while Abbe numbers were about a quarter too high, and absorption near the edge was often only half the measured."}, "notes": ["The onsets share the error of HSE06's gap. In our tests on 25 oxides of early transition metals to which it gave 2 to 4 eV, HSE06 missed the measured gap, mostly an edge of absorption, by 0.4 eV on average, and was usually too wide.", "The remaining notes are on the crystal's structure and ground state.", "In a chromate or an alkali metal's vanadate, the gap in r²SCAN can be too wide, as four were by 15 to 23% in our tests."], "values": {"refractive_index_at_long_wavelengths": 1.84, "electronic_permittivity": 3.37, "refractive_index_at_589_nm": 1.89, "refractive_index_at_589_nm_by_polarisation": {"at 49° from c": 1.85, "along b": 1.85, "at 36° from a": 1.98}, "birefringence_at_long_wavelengths": 0.089, "birefringence_at_589_nm": 0.132, "abbe_number": 19, "onset_of_direct_absorption_at_1_per_μm_eV": 4.08, "onset_above_band_gap_eV": 0.08, "onset_of_direct_absorption_at_10_per_μm_eV": 4.13, "direct_absorption_at_589_nm_per_μm": 0, "efficiency_of_an_ideal_solar_cell_0.5_μm_thick_by_direct_absorption_percent": 0.0}, "structure": {"cell": {"a": 6.908, "b": 6.125, "c": 9.35, "beta": 102.79}, "sites": [["Rb", "2e", 0.175, 0.25, 0.0332], ["Rb", "2e", 0.2557, 0.25, 0.4997], ["Rb", "2e", 0.7182, 0.25, 0.2326], ["V", "2e", 0.8118, 0.25, 0.7054], ["O", "2e", 0.6971, 0.25, 0.5262], ["O", "4f", 0.0473, 0.5243, 0.2515], ["Se", "2e", 0.5693, 0.25, 0.8509]], "relaxed_in": "r²SCAN", "starting_structure": "a guess, made by putting other elements into another crystal's structure, and relaxing or resizing it with learned potentials"}, "ground_state": {"method": "r²SCAN", "program": "dft", "energy_above_hull_meV_per_atom": 0, "magnetic_order": "none"}, "notes_on_the_results": {"notes": ["Every transition is moved up by 0.85 eV, which makes the least direct gap 4.01 eV, as in HSE06. That is also its band gap, to within 0.02 eV.", "The transition across r²SCAN's least direct gap, at Γ, is forbidden or nearly so: its Kane energy 2|p|²/m is under 0.01 eV. The first transition at that point whose mean Kane energy is 1 eV or more lies 2.08 eV higher.", "Some polarisation reaches 1 per μm at 4.06 eV, and at 4.22 eV all of them do, a spread of 0.16 eV. The first polarisation lies at 29° from a and the last at 43° from c, 89° apart.", "Up to 11 eV, the mean ε₂, smoothed by 0.1 eV, has 5 peaks, of which the lowest in energy and the most prominent are 3.0 at 4.3 eV, 4.8 at 6.4 eV, 4.1 at 7.2 eV and 3.9 at 8.9 eV."]}, "run_times": {"this_property": ["HSE06 single point with band energies (16 atoms, 18 k-points, bands at 6 k-points): 35 s on 16 vCPUs (Intel Xeon).", "r²SCAN single point with independent-particle optics (16 atoms, 48 k-points, 155 bands, k·p interpolation between the k-points): 1.7 min on 4 vCPUs (Intel Xeon).", "r²SCAN single point with independent-particle optics (16 atoms, 48 k-points, 1 k-point for the optics, 42 empty bands): 25 s on 4 vCPUs (Intel Xeon).", "Together these used 18 vCPU-minutes."]}}